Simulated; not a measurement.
{"formula": "NbVPt2", "space_group": "Cmmm", "property": "plasma frequency and Fermi velocity", "method": {"name": "r²SCAN", "program": "Our DFT code and BoltzTraP2 26.3.1", "known_error": "In our tests on 28 metals, its plasma frequencies missed the measured ones by 13% in the median and were mostly too high, most of all in the magnets Fe and FeSn, at 1.7 and 2.6 times the measured."}, "notes": ["BoltzTraP2 interpolated the bands from 3614 irreducible k-points. The sums over the Fermi surface are at 300 K, without spin–orbit coupling, averaged over magnetic domains. The plasma frequency is Drude's, unscreened. All electrons are taken to have one mean free path λ, which isn't calculated. Correlations that make electrons heavier are left out.", "These are the figures of the magnetic order that is given, and can change much with that order.", "The remaining notes are on the crystal's structure and ground state.", "r²SCAN can give a metal moments that are too large, or that the real one lacks, and can choose the wrong order."], "structure": {"cell": {"a": 5.551, "b": 8.028, "c": 2.755}, "sites": [["Nb", "2a", 0, 0, 0], ["V", "2b", 0.5, 0, 0], ["Pt", "4f", 0.25, 0.25, 0.5]], "relaxed_in": "r²SCAN", "starting_structure": "a calculated one from the Alexandria database"}, "values": {"plasma_frequency_eV": 4.49, "rms_fermi_velocity_1e5_m_per_s": 4.37, "resistivity_times_mean_free_path_1e-16_ohm_m2": 11.9, "lowest_plasma_frequency_eV": 4.31, "highest_plasma_frequency_eV": 4.82, "resistivity_times_mean_free_path_along_best_axis_1e-16_ohm_m2": 11.8, "resistivity_times_mean_free_path_along_worst_axis_1e-16_ohm_m2": 11.9}, "ground_state": {"method": "r²SCAN", "program": "our DFT code", "energy_above_hull_meV_per_atom": 47, "magnetic_order": "antiferromagnetic"}, "repeats": [{"of": "a sum over the Fermi surface", "report": ["Fermi surface at 300 K, on the structure that our DFT code relaxed, by BoltzTraP2 on VASP's bands in r²SCAN without spin–orbit coupling, averaged over magnetic domains.", "The plasma frequency is 4.78 eV along b, 4.29 along c and 4.27 along a, with a root mean square of 4.45. The root-mean-square velocity is 4.37 × 10⁵ m/s. On its own k-mesh and at 300 K, this sum has 0.61 states per eV and atom at the Fermi level.", "With one mean free path for all electrons, the resistivity times that path is 11.8 × 10⁻¹⁶ Ω m² along b, 12.1 along c and 12.1 along a, with a harmonic mean of 12.0.", "Each run chooses its own uniform k-mesh, which here has 5,184 points, so part of any difference from another run may be the mesh's."], "run_times": {"this_calculation": ["BoltzTraP2, band interpolation and Boltzmann transport, 3 runs (8 atoms, 14 bands): from 6 s (184 irreducible k-points) to 16 s (1,378 irreducible k-points) on 4 vCPUs (AMD EPYC), summing to 31 s."]}}], "notes_on_the_results": {"notes": ["The plasma frequency is 4.82 eV along b, 4.33 along c and 4.31 along a, with a root mean square of 4.49. On their own k-mesh, these sums have 0.62 states per eV and atom at the Fermi level.", "The resistivity times λ is 11.8 × 10⁻¹⁶ Ω m² along b, 11.9 along c and 11.9 along a, with a harmonic mean of 11.9."]}, "run_times": {"this_property": ["Our DFT code, r²SCAN single point with band energies, 13 runs (8 atoms, 2,560 k-points, spin-polarised): from 47 s (bands at 184 k-points) to 2.0 min (bands at 320 k-points) on 16 vCPUs, summing to 18 min.", "BoltzTraP2, band interpolation and Boltzmann transport, 3 runs (8 atoms, 14 bands): from 6 s (184 irreducible k-points) to 13 s (1,378 irreducible k-points) on 4 vCPUs (AMD EPYC), summing to 27 s.", "BoltzTraP2, band interpolation and Boltzmann transport (8 atoms, 14 bands, 3,614 irreducible k-points): 43 s on 32 vCPUs (Intel Xeon).", "Together these used 5.2 vCPU-hours."]}}